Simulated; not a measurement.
{"formula": "ScHfNiIr", "space_group": "F-43m", "property": "relaxed structure and formation energy", "method": {"name": "r²SCAN", "program": "dft", "known_error": "On magnetic metals in our tests, it missed measured formation enthalpies by 0.08 eV per atom and volumes by 2% on average. Its competing phases and elements may have used any of our builds. Put on one zero, their energies agreed within 0.13 meV per atom in nine of ten, but about one magnetic run in fifty ended in another state."}, "notes": ["A learned potential took the relaxation's first steps, and DFT finished it. No distortion of lower symmetry was looked for, except any that an order of spins or orbitals brings, so the crystal may be unstable against one.", "The values with spin–orbit coupling rest on a further run, with no atom moved and the spins started along c. All the others leave it out.", "The hull is built from a list of measured and predicted phases of these elements, in the same method. Most of those were relaxed by a learned potential and then loosely by DFT, which in a few left the potential's cell as it was.", "In our tests the cohesive energies of 22 transition metals missed by 0.4 eV per atom on average, and a compound carries its elements' errors in proportion.", "The states at the Fermi level are averaged over about 0.1 eV.", "Our list of phases has no other structure of this formula, so none was compared."], "caution": "Some of these results are doubtful; see the notes after them.", "values": {"formation_energy_eV_per_atom": -0.79, "energy_above_hull_meV_per_atom": 24, "cohesive_energy_eV_per_atom": 6.33, "band_gap_eV": 0.0, "states_at_fermi_level_per_eV_per_atom": 0.65, "unenhanced_sommerfeld_coefficient_mJ_per_K2_per_mol_of_atoms": 1.54, "density_g_per_cm3": 11.95, "volume_Å3_per_atom": 16.47, "magnetic_order": "antiferromagnetic", "kind_of_order_is_decided_in_this_method": false, "net_moment_μB_per_formula_unit": 0.0, "formation_energy_with_spin_orbit_eV_per_atom": -0.792, "band_gap_with_spin_orbit_eV": 0.0, "states_at_fermi_level_with_spin_orbit_per_eV_per_atom": 0.62, "dimensions_of_bonding": 3, "is_polar": false, "nearest_neighbours_Å": {"Hf–Ni": 2.78, "Sc–Ir": 2.78, "Sc–Ni": 2.78}, "neighbours": {"Sc": "4 Ni at 2.78 Å, 4 Ir at 2.78 Å and 6 Hf at 3.21 Å", "Hf": "4 Ni at 2.78 Å, 4 Ir at 2.78 Å and 6 Sc at 3.21 Å", "Ni": "4 Sc at 2.78 Å, 4 Hf at 2.78 Å and 6 Ir at 3.21 Å", "Ir": "4 Sc at 2.78 Å, 4 Hf at 2.78 Å and 6 Ni at 3.21 Å"}, "lowest_mixture_of_other_formulas": [{"formula": "Sc2Hf2Ir3", "space_group": "R-3m", "share_of_atoms": 0.438, "formation_energy_eV_per_atom": -1.031, "structure_is_from": "Alexandria"}, {"formula": "Sc2NiIr", "space_group": "Fm-3m", "share_of_atoms": 0.25, "formation_energy_eV_per_atom": -0.826, "structure_is_from": "the Materials Project"}, {"formula": "HfNi", "space_group": "Cmcm", "share_of_atoms": 0.188, "formation_energy_eV_per_atom": -0.5, "structure_is_from": "the Materials Project"}, {"formula": "HfNi3", "space_group": "R-3m", "share_of_atoms": 0.125, "formation_energy_eV_per_atom": -0.498, "structure_is_from": "the Materials Project"}], "energy_above_that_mixture_meV_per_atom": 24}, "structure": {"cell": {"a": 6.412}, "sites": [["Sc", "4a", 0, 0, 0], ["Hf", "4b", 0.5, 0.5, 0.5], ["Ni", "4c", 0.25, 0.25, 0.25], ["Ir", "4d", 0.75, 0.75, 0.75]], "relaxed_in": "r²SCAN", "before_relaxation": {"source": "a calculated one from the Alexandria database", "space_group": "F-43m", "cell": {"a": 6.45}, "sites": [["Sc", "4a", 0, 0, 0], ["Hf", "4b", 0.5, 0.5, 0.5], ["Ni", "4c", 0.25, 0.25, 0.25], ["Ir", "4d", 0.75, 0.75, 0.75]]}}, "notes_on_the_results": {"notes": ["The formation energy is relative to hcp Sc (ferromagnetic in r²SCAN, unlike the real metal; the moments lower that metal by about 40 meV per Sc atom), hcp Hf, ferromagnetic fcc Ni and fcc Ir.", "The magnetic order is undecided, since the lowest states are too close to rank with confidence. Only some starts reach its moments, and DFT often gives such a metal moments that the real one lacks, so this one's may not be real."]}, "run_times": {"relaxation_and_ground_state": ["The learned potential PET-OMat, first guess at the structure, which DFT may not use (4 atoms): 11 s on 4 vCPUs (AMD EPYC).", "r²SCAN single point, 8 runs: from 6 s (4 atoms, 8×8×8 k-mesh, light settings) to 24 s (8 atoms, 256 k-points, spin-polarised, light settings) on 4 vCPUs (AMD EPYC), summing to 90 s.", "r²SCAN single point (8 atoms, 1,728 k-points, spin-polarised): 30 s on 16 vCPUs (AMD EPYC).", "r²SCAN relaxation, 6 runs (4 atoms): from 10 s (8×8×8 k-mesh, spin-polarised, 2 steps) to 23 s (3,456 k-points, 4 steps) on 4 vCPUs (AMD EPYC), summing to 98 s.", "r²SCAN single point with band energies (8 atoms, 1,728 k-points, bands at 180 k-points, spin-polarised): 40 s on 16 vCPUs (AMD EPYC).", "r²SCAN single point with density of states (8 atoms, 196 k-points, 1,568-point k-mesh for the density of states, spin-polarised): 16 s on 16 vCPUs (AMD EPYC).", "r²SCAN+SOC single point with density of states (8 atoms, 196 k-points, 1,568-point k-mesh for the density of states): 84 s on 16 vCPUs (AMD EPYC).", "Together these used 59 vCPU-minutes."]}}